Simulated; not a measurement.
{"formula": "La4Ni3O10", "space_group": "Cmce", "property": "magnetic ground state among collinear orders", "method": {"name": "r²SCAN", "program": "dft", "known_error": "On oxides and halides that come out as metals without a U in our tests, it told rightly whether a magnet has a net moment or is an antiferromagnet in 25 of 44, and gave moments to 32 of 38 that have no magnetic order. Its competing phases and elements may have used one too. Put on one zero, their energies agreed within 0.13 meV per atom in nine of ten, but about one magnetic run in fifty ended in another state."}, "notes": ["The moments are spins alone, and a site's is that within a sphere whose radius is about 0.4 of its atom's shortest bond.", "A label such as Ni1 counts that element's sites, in the structure's order.", "The polarisation is averaged over about 0.1 eV.", "Without a U, r²SCAN can turn an insulating oxide or halide with moments into a metal.", "r²SCAN can give a metal moments that are too large, or that the real one lacks, and can choose the wrong order."], "caution": "Some of these results are doubtful; see the notes after them.", "structure": {"cell": {"a": 5.407, "b": 27.871, "c": 5.498}, "sites": [["La", "8f", 0, 0.0677, 0.4984], ["La", "8f", 0, 0.1987, 0.4898], ["Ni", "4a", 0, 0, 0], ["Ni", "8f", 0, 0.1386, 0.998], ["O", "8e", 0.25, 0.0099, 0.25], ["O", "8e", 0.25, 0.1322, 0.25], ["O", "8e", 0.25, 0.3536, 0.25], ["O", "8f", 0, 0.0675, 0.9372], ["O", "8f", 0, 0.2162, 0.0409]], "relaxed_in": "r²SCAN", "starting_structure": "a measured one from the Crystallography Open Database"}, "values": {"magnetic_order": "ferromagnetic", "kind_of_order_is_decided_in_this_method": false, "net_moment_μB_per_formula_unit": 4.0, "magnetisation_T": 0.23, "site_moments_μB": {"Ni1": 0.99, "Ni2": 1.3, "O5": 0.06}, "spin_polarisation_at_fermi_level_percent": 100, "whole_band_gap_of_the_insulating_spin_eV": 1.23, "list_of_orders": [{"order": "spins opposed in none of the Ni2–Ni2 pairs at 3.84 Å, none of the Ni1–Ni1 pairs at 3.86 Å, none of the Ni1–Ni2 pairs at 3.86 Å and all of the Ni2–Ni2 pairs at 6.77 Å", "energy_meV_per_magnetic_atom": -0.1}, {"order": "parallel spins", "energy_meV_per_magnetic_atom": 0}, {"order": "spins opposed in half of the Ni2–Ni2 pairs at 3.84 Å, half of the Ni1–Ni1 pairs at 3.86 Å, none of the Ni1–Ni2 pairs at 3.86 Å and all of the Ni2–Ni2 pairs at 6.77 Å", "energy_meV_per_magnetic_atom": 8.2}]}, "ground_state": {"method": "r²SCAN", "program": "dft", "energy_above_hull_meV_per_atom": 0}, "notes_on_the_results": {"notes": ["By their coarse meshes of k-points, the list's energies can be several meV off.", "The magnetic order is undecided, since the lowest states are too close to rank with confidence. One of them has opposed spins and no net moment, and the values are for another. The pairs that O bridges at over 140° are Ni–O–Ni at 3.84 Å (167°) and 3.86 Å (160 to 169°).", "No state is clearly lower than this one, of those found from 23 collinear starts. The list's distances and energies, per Ni, are from rougher runs with fewer k-points, on the structure relaxed from parallel spins. With the full k-points, and relaxed only where that promised a gain, the best other state lies 0.1 meV per Ni lower. That is so slight that parallel spins are shown by convention. The list leaves out further states, from +9.0 up.", "It is a half-metal, with its gap in the minority spin."]}}